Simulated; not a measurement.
{"material": "amorphous Ga₂Si₂O₇ on Ge", "family": "amorphous insulators on silicon, germanium and other cubic channels", "design": {"channel": "Ge", "host": "Ga", "guest": "Si", "share": 0.5, "nitrogen": 0}, "what": "one cell of amorphous Ga₂Si₂O₇", "formula": "Ga22O77Si22", "method": "Quenched from the melt with the learned potential PET-MAD, which also gave the vibrations, and relaxed with its cell in r²SCAN (our DFT code). The gap with vibrations is from one snapshot, so its difference from the gap at rest is noisy. A gap is at Γ. It passes over one filled level for every 20 anions, and up to as many empty ones that are spread over fewer than ten atoms. The optical permittivity is from r²SCAN in VASP.", "check_against_measurements": {"summary": "This method failed its check, against internal photoemission from one group on 12 channels and photoemission from seven groups on silicon. Between channels, a change in the insulator's conduction edge over the channel's valence edge was 0.68 eV off (root mean square), where 0.5 was allowed and predicting no change gives 0.70. A change of insulator was 0.69 eV off for electrons, against 0.64, and 0.87 for holes, against 0.92. Without silica, both were about twice as far off as predicting no change. Against internal photoemission, the conduction edges of insulators other than silica lay 0.5 eV too low on silicon, on average, and 0.5 eV too high on germanium. Barriers for holes were 0.7 eV too high on average, and Al₂O₃'s and HfO₂'s on silicon 0.9 to 2.3 eV too high. Nine of the alloy channels weren't compared, SiGe among them. The channel's gap, which the barrier for electrons subtracts, is unchecked, as are the density, the permittivity and the bonds.", "properties": {}}, "caveats": ["By our own rule, a cell is partly crystallised if its cations' strongest Bragg peak is over half a perfect crystal's. Glassy ones have 0.15 to 0.4 of it, and some lie between.", "The hybrid's gaps of these glasses can miss those of real films by about 2 eV either way. Silica's is 9.9 eV against a measured 8.9 (Afanas'ev and Stesmans, 2000)."], "quench_ps": 14.4, "partly_crystallised": false, "density_g_cm3": 3.261, "optical_permittivity_zz": 2.529, "gap_ev": {"r2scan": 3.544, "hse06": 4.736, "dielectric_dependent_pbe0": 7.005, "dielectric_dependent_pbe0_with_vibrations": 6.545}, "cations": {"Ga": {"anions_around": 4.136, "median_bond_angstrom": 1.873}, "Si": {"anions_around": 4.0, "median_bond_angstrom": 1.618}}, "largest_force_left_ev_angstrom": 0.053, "structure_from_learned_potential": {"lattice_angstrom": [[12.028, 0.0, 0.0], [0.0, 12.028, 0.0], [0.0, 0.0, 12.028]], "sites_fractional": [["O", 0.1867, 0.2767, 0.3226], ["O", 0.3012, 0.8842, 0.8908], ["O", 0.4412, 0.3413, 0.1404], ["O", 0.561, 0.5275, 0.6743], ["Ga", 0.4075, 0.2079, 0.0943], ["O", 0.1515, 0.5607, 0.9568], ["Ga", 0.3316, 0.2973, 0.8588], ["O", 0.0322, 0.1766, 0.8068], ["Ga", 0.6825, 0.4365, 0.7469], ["O", 0.2676, 0.146, 0.1468], ["O", 0.4048, 0.1906, 0.9411], ["O", 0.9657, 0.5627, 0.8408], ["Si", 0.9702, 0.8183, 0.9367], ["O", 0.1914, 0.0706, 0.9075], ["Ga", 0.6835, 0.2918, 0.3098], ["O", 0.844, 0.7437, 0.4089], ["Ga", 0.375, 0.6792, 0.4431], ["Ga", 0.6829, 0.1118, 0.1149], ["Ga", 0.614, 0.8252, 0.046], ["Ga", 0.9293, 0.8547, 0.4618], ["Si", 0.8265, 0.0081, 0.9765], ["O", 0.9691, 0.0182, 0.4474], ["Si", 0.9128, 0.13, 0.7716], ["Si", 0.931, 0.3979, 0.3811], ["O", 0.0237, 0.3329, 0.4539], ["Ga", 0.8837, 0.2195, 0.1789], ["Si", 0.4683, 0.8731, 0.2658], ["O", 0.8739, 0.4921, 0.4541], ["Ga", 0.2905, 0.223, 0.6028], ["O", 0.0113, 0.3021, 0.1306], ["O", 0.6226, 0.1575, 0.3465], ["Si", 0.4491, 0.8268, 0.615], ["O", 0.9641, 0.5036, 0.0576], ["O", 0.995, 0.708, 0.0065], ["O", 0.6263, 0.704, 0.9623], ["O", 0.0021, 0.1265, 0.2229], ["Si", 0.153, 0.1188, 0.7884], ["Ga", 0.1795, 0.7561, 0.5743], ["O", 0.4283, 0.1796, 0.5858], ["O", 0.7044, 0.5992, 0.5307], ["O", 0.5111, 0.9193, 0.9453], ["O", 0.4463, 0.8123, 0.7493], ["Si", 0.029, 0.4369, 0.1526], ["Si", 0.1967, 0.9421, 0.95], ["O", 0.6399, 0.6123, 0.309], ["O", 0.4653, 0.5576, 0.4451], ["O", 0.8178, 0.2232, 0.7776], ["O", 0.1601, 0.1665, 0.5215], ["O", 0.3454, 0.5237, 0.0534], ["O", 0.7459, 0.7821, 0.1727], ["O", 0.4451, 0.0296, 0.7882], ["Ga", 0.784, 0.0132, 0.5938], ["Si", 0.4243, 0.9031, 0.8431], ["O", 0.6852, 0.7138, 0.713], ["O", 0.8473, 0.873, 0.6033], ["O", 0.6666, 0.0933, 0.6725], ["O", 0.5077, 0.9392, 0.5768], ["O", 0.1486, 0.0252, 0.6933], ["O", 0.4733, 0.5784, 0.8583], ["O", 0.7313, 0.2518, 0.1654], ["Si", 0.6643, 0.0307, 0.3486], ["Si", 0.5885, 0.5791, 0.9353], ["O", 0.3838, 0.9732, 0.2236], ["O", 0.619, 0.3002, 0.7409], ["Si", 0.5447, 0.5241, 0.3417], ["O", 0.5598, 0.507, 0.0467], ["Ga", 0.0355, 0.5899, 0.7096], ["O", 0.7402, 0.0023, 0.4529], ["O", 0.2457, 0.3537, 0.5222], ["O", 0.2431, 0.2166, 0.7527], ["O", 0.6513, 0.1363, 0.8887], ["O", 0.4032, 0.7865, 0.3423], ["O", 0.344, 0.5661, 0.6673], ["O", 0.7066, 0.9606, 0.0199], ["O", 0.6033, 0.4038, 0.3588], ["O", 0.8886, 0.8013, 0.8351], ["Ga", 0.83, 0.7569, 0.7042], ["Si", 0.6864, 0.1922, 0.7721], ["Ga", 0.0334, 0.0051, 0.3097], ["Si", 0.0174, 0.5825, 0.96], ["O", 0.5328, 0.1106, 0.0891], ["O", 0.1619, 0.4488, 0.142], ["O", 0.5176, 0.816, 0.1576], ["Ga", 0.7428, 0.7118, 0.3082], ["Si", 0.8212, 0.5409, 0.5667], ["O", 0.9079, 0.9084, 0.0288], ["Ga", 0.5047, 0.0697, 0.6465], ["O", 0.2376, 0.3541, 0.9606], ["O", 0.0994, 0.4759, 0.6392], ["Ga", 0.8404, 0.8956, 0.1841], ["O", 0.7983, 0.4432, 0.6535], ["O", 0.8682, 0.0284, 0.8515], ["O", 0.9855, 0.4634, 0.2758], ["Ga", 0.068, 0.0236, 0.5652], ["Si", 0.2624, 0.0103, 0.1894], ["O", 0.2105, 0.9435, 0.084], ["Ga", 0.2318, 0.5086, 0.5813], ["O", 0.4567, 0.5277, 0.2393], ["O", 0.4063, 0.3857, 0.7664], ["Si", 0.4523, 0.4736, 0.1188], ["O", 0.0813, 0.8631, 0.5166], ["O", 0.5225, 0.7234, 0.567], ["O", 0.9007, 0.6367, 0.6276], ["O", 0.5677, 0.939, 0.3331], ["Si", 0.4375, 0.5143, 0.7455], ["O", 0.9172, 0.0816, 0.6453], ["O", 0.7471, 0.021, 0.2335], ["O", 0.2296, 0.6315, 0.4816], ["Ga", 0.1308, 0.214, 0.2004], ["O", 0.0848, 0.8821, 0.9106], ["Si", 0.1483, 0.2848, 0.4494], ["Ga", 0.5178, 0.0804, 0.9309], ["O", 0.3286, 0.8042, 0.5595], ["O", 0.1816, 0.0124, 0.2944], ["O", 0.959, 0.8815, 0.2718], ["Si", 0.2272, 0.472, 0.0237], ["O", 0.8379, 0.1187, 0.052], ["O", 0.6864, 0.5106, 0.8743], ["O", 0.8454, 0.3044, 0.3296], ["O", 0.1192, 0.7138, 0.7022], ["Si", 0.6171, 0.6447, 0.6215]]}, "structure_after_r2scan": {"lattice_angstrom": [[11.695, -0.262, 0.181], [-0.262, 11.886, -0.165], [0.181, -0.165, 12.408]], "sites_fractional": [["O", 0.1947, 0.2765, 0.3372], ["O", 0.285, 0.8762, 0.8751], ["O", 0.4303, 0.3711, 0.1327], ["O", 0.5679, 0.5284, 0.6644], ["Ga", 0.4036, 0.2326, 0.0891], ["O", 0.1503, 0.5857, 0.9835], ["Ga", 0.3282, 0.3144, 0.8603], ["O", 0.0294, 0.1592, 0.8161], ["Ga", 0.6906, 0.4453, 0.7401], ["O", 0.2762, 0.1562, 0.1502], ["O", 0.4019, 0.2125, 0.9393], ["O", 0.9753, 0.5438, 0.8556], ["Si", 0.9549, 0.8063, 0.9442], ["O", 0.1945, 0.0675, 0.9077], ["Ga", 0.6814, 0.2847, 0.3109], ["O", 0.8858, 0.7414, 0.3901], ["Ga", 0.3682, 0.67, 0.4305], ["Ga", 0.6532, 0.1028, 0.1471], ["Ga", 0.5794, 0.8499, 0.0219], ["Ga", 0.9417, 0.8367, 0.4871], ["Si", 0.8148, 0.0061, 0.9741], ["O", 0.9747, 0.9921, 0.4496], ["Si", 0.9079, 0.117, 0.7727], ["Si", 0.9247, 0.3904, 0.3947], ["O", 0.0185, 0.3236, 0.4603], ["Ga", 0.8968, 0.1972, 0.1526], ["Si", 0.4556, 0.8688, 0.2656], ["O", 0.9081, 0.5084, 0.4603], ["Ga", 0.2896, 0.23, 0.6128], ["O", 0.0366, 0.2837, 0.1264], ["O", 0.6108, 0.1356, 0.3081], ["Si", 0.4598, 0.8254, 0.6058], ["O", 0.9653, 0.4831, 0.067], ["O", 0.9612, 0.6952, 0.0133], ["O", 0.6216, 0.7267, 0.9513], ["O", 0.9763, 0.1468, 0.2654], ["Si", 0.1557, 0.1125, 0.7934], ["Ga", 0.1888, 0.7507, 0.5858], ["O", 0.4248, 0.1779, 0.5818], ["O", 0.7302, 0.615, 0.5395], ["O", 0.4915, 0.9336, 0.9308], ["O", 0.4434, 0.8182, 0.7364], ["Si", 0.0348, 0.4206, 0.1571], ["Si", 0.1962, 0.9409, 0.9543], ["O", 0.6842, 0.5566, 0.3423], ["O", 0.4622, 0.5524, 0.4268], ["O", 0.8254, 0.221, 0.7729], ["O", 0.1565, 0.1627, 0.5284], ["O", 0.3518, 0.5631, 0.0702], ["O", 0.7407, 0.7456, 0.1977], ["O", 0.4319, 0.0388, 0.7798], ["Ga", 0.78, 0.013, 0.5841], ["Si", 0.4097, 0.9104, 0.8264], ["O", 0.6811, 0.7226, 0.7198], ["O", 0.8308, 0.8671, 0.5986], ["O", 0.6672, 0.0992, 0.6662], ["O", 0.5218, 0.9422, 0.5746], ["O", 0.1565, 0.0236, 0.6943], ["O", 0.4742, 0.5873, 0.8445], ["O", 0.7465, 0.2359, 0.1703], ["Si", 0.6592, 0.0145, 0.3445], ["Si", 0.5911, 0.5968, 0.9181], ["O", 0.3714, 0.9746, 0.2481], ["O", 0.6241, 0.3066, 0.7398], ["Si", 0.5523, 0.5091, 0.3338], ["O", 0.5632, 0.5192, 0.0218], ["Ga", 0.0428, 0.5911, 0.7307], ["O", 0.7339, 0.0228, 0.4489], ["O", 0.2441, 0.3535, 0.5326], ["O", 0.2408, 0.2221, 0.76], ["O", 0.6451, 0.1424, 0.8768], ["O", 0.3863, 0.767, 0.322], ["O", 0.3493, 0.5702, 0.6593], ["O", 0.684, 0.9875, 0.0257], ["O", 0.5635, 0.3732, 0.3303], ["O", 0.9141, 0.7906, 0.8246], ["Ga", 0.8315, 0.7621, 0.709], ["Si", 0.6886, 0.1971, 0.7661], ["Ga", 0.0059, 0.0026, 0.305], ["Si", 0.0112, 0.5738, 0.9757], ["O", 0.5169, 0.1254, 0.0831], ["O", 0.1674, 0.4621, 0.1519], ["O", 0.5104, 0.8404, 0.1493], ["Ga", 0.7677, 0.6799, 0.3209], ["Si", 0.8442, 0.5485, 0.5697], ["O", 0.8588, 0.8824, 0.0134], ["Ga", 0.5024, 0.0745, 0.6434], ["O", 0.248, 0.3884, 0.9621], ["O", 0.0937, 0.4737, 0.6524], ["Ga", 0.8278, 0.8675, 0.1763], ["O", 0.8092, 0.4465, 0.6461], ["O", 0.8442, 0.0168, 0.8457], ["O", 0.9749, 0.4284, 0.2755], ["Ga", 0.0729, 0.0223, 0.5699], ["Si", 0.2673, 0.0203, 0.1856], ["O", 0.2409, 0.9481, 0.0764], ["Ga", 0.2271, 0.5071, 0.5869], ["O", 0.5035, 0.5574, 0.2237], ["O", 0.4035, 0.3887, 0.7542], ["Si", 0.4634, 0.5014, 0.1122], ["O", 0.0878, 0.8567, 0.5428], ["O", 0.5374, 0.7232, 0.5611], ["O", 0.9183, 0.647, 0.6391], ["O", 0.5574, 0.919, 0.3445], ["Si", 0.4398, 0.519, 0.7345], ["O", 0.9204, 0.0699, 0.6469], ["O", 0.7395, 0.9945, 0.2306], ["O", 0.2227, 0.624, 0.4867], ["Ga", 0.1313, 0.2, 0.2267], ["O", 0.0721, 0.8817, 0.9489], ["Si", 0.1466, 0.2807, 0.4587], ["Ga", 0.5072, 0.0981, 0.9274], ["O", 0.3398, 0.7998, 0.546], ["O", 0.1594, 0.0388, 0.2685], ["O", 0.9709, 0.894, 0.2114], ["Si", 0.2335, 0.4995, 0.038], ["O", 0.8819, 0.1051, 0.0361], ["O", 0.6958, 0.5366, 0.8559], ["O", 0.8104, 0.3128, 0.384], ["O", 0.1449, 0.7087, 0.717], ["Si", 0.6278, 0.6504, 0.621]]}, "run_times": ["r²SCAN and HSE06 on the channel's crystal in our DFT code (8 atoms): 44 s on 16 vCPUs (Intel Xeon).", "melt, quench and vibrations of the glass with PET-MAD, 6 runs (121 atoms): 2,472 to 2,570 s each on 4 vCPUs (AMD EPYC).", "r²SCAN relaxation of the glass in our DFT code, 6 runs (121 atoms): 271 to 536 s each on 16 vCPUs (AMD EPYC, Intel Xeon).", "levels of the glass in our DFT code, once with HSE06 and twice with dielectric-dependent PBE0, 6 runs (121 atoms): 306 to 722 s each on 16 vCPUs (AMD EPYC).", "melt and quench of the insulator on the channel with PET-MAD, 10 runs (247 atoms): 637 to 1,507 s each on 16 vCPUs (AMD EPYC).", "r²SCAN relaxation of the stack in our DFT code, 10 runs (247 atoms): 247 to 859 s each on 16 vCPUs (AMD EPYC, Intel Xeon)."]}